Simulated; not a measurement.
{"formula": "Cu2HgGeS4", "space_group": "I-42m", "property": "core-level binding energy in X-ray photoemission", "of": {"line": "Ge 3d5/2"}, "method": {"name": "HSE06 without the valence electrons' spin–orbit coupling, with a core electron taken out of one atom in a supercell of 64 atoms, and the valence electrons relaxed (ΔSCF)", "program": "dft", "known_error": "In our tests without moments, this calculation in HSE06 put 15 measured lines of elements past Ti too low by 0.4 to 2.8 eV, so only differences between one element's crystals should be set against measurements."}, "notes": ["The hole leaves the supercell charged. The DFT code adds 0.18 eV for its periodic images, with the electrons' permittivity of 10.4 to 10.8 that it gives in r²SCAN.", "Counted from the valence band's top, an energy tells as much of that top as of the atom's charge, and a spectrum that is counted from the Fermi level would lie higher.", "The energies are the calculation's own, with no measured line to set their scale. In the supercell, the DFT code's search for a lower state of the electrons was off. Satellites, vibrations and surfaces are left out.", "The remaining notes are on the crystal's structure and ground state.", "The ground state's two gaps alone don't show whether spin–orbit coupling has inverted the bands.", "r²SCAN puts Cu's and Ag's filled d levels too high, so such a compound's gap is typically 0.6 to 1.1 eV too narrow, and can close."], "values": {"binding_energy_from_the_valence_band_top_eV": 29.96, "counted_from": "the valence band's top"}, "structure": {"cell": {"a": 5.507, "c": 10.492}, "sites": [["Cu", "4d", 0, 0.5, 0.25], ["Hg", "2a", 0, 0, 0], ["Ge", "2b", 0, 0, 0.5], ["S", "8i", 0.2251, 0.2251, 0.365]], "relaxed_in": "r²SCAN", "starting_structure": "a measured one from the Crystallography Open Database"}, "ground_state": {"method": "r²SCAN", "program": "dft", "energy_above_hull_meV_per_atom": 0, "magnetic_order": "none"}, "notes_on_the_results": {"notes": ["The same calculation in plain r²SCAN gives 31.18 eV. Part of that difference is the core's own, and alike in all of the element's crystals."]}, "run_times": {"this_property": ["HSE06 single point (8 atoms, 72 k-points): 18 s on 16 vCPUs (AMD EPYC).", "r²SCAN DFPT permittivity and Born charges with their ground state (8 atoms, 200 k-points, 10×10×10 k-mesh for the density and further k-points of its own for the field's response): 38 s on 16 vCPUs (AMD EPYC).", "pydefect, image-charge correction: 2 s on 4 vCPUs (Intel Xeon).", "HSE06 ΔSCF core-level binding energy from a ground state and a spin-polarised core-hole run (64 atoms, 9 k-points): 30 min on 32 vCPUs (AMD EPYC).", "r²SCAN single point (8 atoms, 72 k-points): 6 s on 4 vCPUs (AMD EPYC).", "r²SCAN ΔSCF core-level binding energy from a ground state and a spin-polarised core-hole run (64 atoms, 9 k-points): 73 s on 16 vCPUs (AMD EPYC).", "Together these used 16 vCPU-hours."]}}